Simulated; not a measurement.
{"formula": "Ta4Rh3Pd9", "space_group": "P-6m2", "property": "electric field gradients and quadrupole couplings", "method": {"name": "r²SCAN", "program": "our DFT code", "known_error": "In our tests on 74 crystals, 83 quadrupole couplings of various elements lay typically 10% from the measured ones, and within 25% four times in five, though small ones can be far off."}, "notes": ["The gradients are for atoms at rest. Vzz is the tensor's principal value of largest size. A coupling is the size of eQVzz/h, for the isotope's tabulated quadrupole moment Q (Stone, IAEA, INDC(NDS)-0833, 2021). A site's number counts its element's sites in the structure's order.", "Spin–orbit coupling is left out, which can move the gradients at and beside Ta. In our tests it moved some heavy elements' by next to nothing, and Bi's in Bi₂Se₃ by over half."], "caution": "Some of these results are doubtful; see the notes after them.", "structure": {"cell": {"a": 5.535, "c": 9.075}, "sites": [["Ta", "1a", 0, 0, 0], ["Ta", "1d", "1/3", "2/3", 0.5], ["Ta", "2i", "2/3", "1/3", 0.2308], ["Rh", "3j", 0.4986, 0.5014, 0], ["Pd", "3k", 0.8322, 0.1678, 0.5], ["Pd", "6n", 0.1675, 0.8325, 0.2504]], "relaxed_in": "r²SCAN", "starting_structure": "a calculated one from the Materials Project"}, "values": {"sites": {"Ta1": {"Vzz_1e21_V_per_m2": 11.2, "asymmetry": 0.0, "isotope": "181Ta", "quadrupole_coupling_size_MHz": 857, "highest_NQR_line_MHz": 184}, "Ta2": {"Vzz_1e21_V_per_m2": 1.81, "asymmetry": 0.0, "isotope": "181Ta", "quadrupole_coupling_size_MHz": 138, "highest_NQR_line_MHz": 29.7}, "Ta3": {"Vzz_1e21_V_per_m2": -15.4, "asymmetry": 0.0, "isotope": "181Ta", "quadrupole_coupling_size_MHz": 1182, "highest_NQR_line_MHz": 253}, "Rh": {"Vzz_1e21_V_per_m2": -3.26, "asymmetry": 0.97}, "Pd1": {"Vzz_1e21_V_per_m2": 9.62, "asymmetry": 0.23, "Vzz_axis": "at right angles to c (towards a neighbouring Ta)", "isotope": "105Pd", "quadrupole_coupling_size_MHz": 154, "highest_NQR_line_MHz": 45.6}, "Pd2": {"Vzz_1e21_V_per_m2": -8.06, "asymmetry": 0.24, "Vzz_axis": "at 55° to its shortest bond (to Pd)", "isotope": "105Pd", "quadrupole_coupling_size_MHz": 129, "highest_NQR_line_MHz": 38.2}}}, "ground_state": {"method": "r²SCAN", "program": "our DFT code", "energy_above_hull_meV_per_atom": 18, "magnetic_order": "none"}, "notes_on_the_results": {"notes": ["By Löwdin's projections, Pd1's d orbitals hold 9.24 electrons, and dxy + dx²−y² − (dxz + dyz)/2 − dz² is +0.12, with z along the axis of Vzz; Pd2's d orbitals hold 9.24 electrons, and dxy + dx²−y² − (dxz + dyz)/2 − dz² is −0.07, with z along the axis of Vzz. These counts move charge from anions to cations, so they compare only between sites with like neighbours, and to about 0.03 electron. A positive imbalance makes Vzz more positive, but uneven p orbitals, which aren't counted, often outweigh it.", "The gradient at Pd1 and Pd2 is what is left of large parts that cancel. In our repeats of gradients over 0.3 × 10²¹ V/m² that passed our other checks, our DFT code's and VASP's sizes differed by over a quarter at 3 of 36 sites of Pd and 12 of 55 of Pt.", "At Ta1, Ta2, Ta3 and Rh, a coarser mesh of k-points may change the gradient by up to a quarter, or by 0.04 × 10²¹ V/m² where it is small.", "Where the asymmetry is near 1, Vzz's sign and axis say little."]}, "run_times": {"this_property": ["Our DFT code, r²SCAN single point with electric field gradients (16 atoms, 1,008 k-points): 35 s on 16 vCPUs (Intel Xeon).", "Our DFT code, r²SCAN single point with electric field gradients (16 atoms, 486 k-points): 37 s on 4 vCPUs (AMD EPYC).", "Our DFT code, r²SCAN single point (16 atoms, 486 k-points): 51 s on 4 vCPUs (AMD EPYC).", "Together these used 15 vCPU-minutes."]}}